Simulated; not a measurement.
{"formula": "CaInP", "space_group": "Pnma", "property": "refractive index and optical absorption", "method": {"name": "r²SCAN+rVV10 by independent particles, moved to HSE06's gap, without excitons, local fields, phonons or spin–orbit coupling", "program": "dft", "known_error": "In our tests on 54 crystals with direct gaps over 1.2 eV, it missed the refractive index measured below the gap by 3% on average, while Abbe numbers were about a quarter too high, and absorption near the edge was often only half the measured."}, "notes": ["Coordinates of k are in the reciprocal axes of the conventional cell."], "caution": "The crystal's structure or ground state is in some doubt; see the notes after the results.", "structure": {"cell": {"a": 10.81, "b": 4.17, "c": 6.728}, "sites": [["Ca", "4c", 0.093, 0.25, 0.2003], ["In", "4c", 0.1266, 0.25, 0.6816], ["P", "4c", 0.3201, 0.25, 0.4328]], "relaxed_in": "r²SCAN+rVV10", "starting_structure": "a calculated one from the Alexandria database"}, "values": {"refractive_index_at_long_wavelengths": 3.95, "electronic_permittivity": 15.6, "refractive_index_at_589_nm": 4.59, "refractive_index_at_589_nm_by_polarisation": {"along a": 4.03, "along b": 4.97, "along c": 4.82}, "birefringence_at_long_wavelengths": 0.982, "birefringence_at_589_nm": 0.94, "abbe_number": null, "onset_of_direct_absorption_at_1_per_μm_eV": 0.53, "onset_above_band_gap_eV": 0.11, "onset_of_direct_absorption_at_10_per_μm_eV": 1.65, "direct_absorption_at_589_nm_per_μm": 38, "efficiency_of_an_ideal_solar_cell_0.5_μm_thick_by_direct_absorption_percent": 10.6}, "ground_state": {"method": "r²SCAN+rVV10", "program": "dft", "energy_above_hull_meV_per_atom": 95, "magnetic_order": "none"}, "notes_on_the_results": {"notes": ["Every transition is moved up by 0.16 eV, which makes the least direct gap 0.52 eV, as in HSE06. The band gap in HSE06 is 0.42 eV, and without phonons nothing is absorbed between the two.", "The transition across r²SCAN+rVV10's least direct gap, at a point near k = (0, 0, 0.3), is allowed: its Kane energy 2|p|²/m is 1.98 eV, as a mean over polarisations (0.00 along a, 0.00 along b and 5.9 along c).", "Some polarisation reaches 1 per μm at 0.52 eV, and at 1.27 eV all of them do, a spread of 0.75 eV. By axis, it is first reached at 0.77 eV along a, 1.27 eV along b and 0.52 eV along c.", "Up to 8 eV, the mean ε₂, smoothed by 0.1 eV, has peaks of 6.4 at 1.1 eV, 17 at 2.2 eV and 17 at 3.7 eV.", "Light of 589 nm lies above the direct gap, so the index there is the real part of a complex one, which we haven't tested and which can change fast with the wavelength. The mean index doesn't rise from 656 nm to 486, where it is 4.39 and 3.57, so it has no Abbe number.", "Sunlight (AM1.5G) offers 66.8 mA/cm² above the band gap of 0.42 eV, of which a film 500 nm thick on a mirror, with no reflection at its front, absorbs 64.9 by direct transitions. With only the radiative loss of a perfect absorber with that gap, a film's efficiency would be 10.6%.", "The onsets share the error of HSE06's gap. In our tests on 27 semiconductors to which it gave under 1 eV, HSE06 missed the measured gap by 0.2 eV on average.", "The remaining notes are on the crystal's structure and ground state.", "In r²SCAN+rVV10, a gap as narrow as this crystal's is often half the real one, or less."]}, "run_times": {"this_property": ["HSE06 single point with band energies (12 atoms, 72 k-points, bands at 7 k-points): 25 s on 16 vCPUs (AMD EPYC).", "r²SCAN+rVV10 single point with independent-particle optics (12 atoms, 120 k-points, 60-point k-mesh for the optics, 132 bands, k·p interpolation between the k-points): 75 s on 4 vCPUs (AMD EPYC).", "r²SCAN+rVV10 single point with independent-particle optics (12 atoms, 120 k-points, 1 k-point for the optics, 36 empty bands): 27 s on 4 vCPUs (AMD EPYC).", "Together these used 13 vCPU-minutes."]}}